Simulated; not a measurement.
{"title": "A matched pair for the selective deposition of Ru: Ru(tmm)(CO)₃, with IMe as the inhibitor, on Cu(111) and on SiOCH", "precursor": "Ru(tmm)(CO)₃ [tricarbonyl(trimethylenemethane)ruthenium]", "inhibitor": "IMe [1,3-dimethylimidazol-2-ylidene]", "co-reactant": "H₂ [hydrogen]", "series": ["Selective deposition: Ru(tmm)(CO)₃ [tricarbonyl(trimethylenemethane)ruthenium], after each inhibitor, on two surfaces. The first is bare Cu(111), and the second is methylated amorphous SiO₂ (a model of SiOCH), with 2.8 Si–CH₃ and 1.4 OH per nm²"], "method": "Plane-wave PAW DFT, on periodic slabs. Learned potentials quenched any glass and proposed the poses and paths, and r²SCAN+rVV10 refined the lowest, so it gives the structures, bond lengths and charges. The other functionals' energies are single points on those structures, with hybrids only where the slab has a gap. A lower pose or path may exist, and only a few sorts of first reaction were searched. On a layer those were up to three sorts at what is left of the surface, and one attack on the inhibitor.", "known_errors": "Such calculations failed our test of whether they predict a measured selectivity. A kinetic rule, which we fixed beforehand, turned their energies into a call of growth on one surface, on the other, or with no selectivity. It was right for 22 of 50 published cases (44%), where always saying “no selectivity” is right for 25. Of the 25 selective cases it got 6 and had 3 backwards, and it called 9 of the other 25 selective. Where all the functionals agreed it was right for 19 of 38. On 24 further cases it got 11, as does that same guess. This tests the slabs, the energies and that rule together, and says nothing of any one energy's accuracy. The simpler comparisons of rates that are given here weren't tested themselves, and neither they nor the methods' agreement should be read as a forecast of whether or where a film grows. Each surface is one small, ideal patch, which is taken to stay as it is. A rate is that of the most reactive site that was found, however scarce, so a face with few such sites can seem as reactive as one with many. Steps, grain boundaries, dirt, later reactions, the precursor's decomposition in the gas and the growth of nuclei are left out, so a ratio of first steps' rates isn't a film's selectivity. This method's transition states missed our check against measurements: r²SCAN+rVV10 put 18 of 19, mostly of small molecules on silicon and metals, lower against the gas than experiments do, and was off by 0.38 eV on average (76% of their mean size, or 3.7 decades in a rate at 250 °C), and rev-vdW-DF2 by 0.30 eV (59%). A second check judged r²SCAN+rVV10's mean errors by pass marks that we fixed beforehand. Its measurements are mostly of small molecules, and its desorptions mostly of weakly bound ones, near 200 K. The 55 free-energy barriers to desorption from metals were 22% off, mostly too high, which passes, but is no better than guessing one value for all (rev-vdW-DF2 was 30% off, mostly too low, and misses). Without Au and Ag r²SCAN+rVV10's error is 32%, which would miss. The 31 on bare oxides and graphite were 18% off, which passes (rev-vdW-DF2 was 29% off, and misses). The 20 prefactors of desorption were 1.5 decades off, mostly too high, which only just passes, but is no better than guessing one value for all. The 16 free-energy barriers to a first reaction on metals were 26% off, mostly too low, which misses (rev-vdW-DF2 was 26% off, mostly too low, and misses). The 14 free-energy barriers to a layer's decomposition on metals were 51% off, mostly too high, which misses, and is no better than guessing one value for all (rev-vdW-DF2 was 50% off, and misses). The worst was four times too high, in a perfect layer that left its fragments no free site, and 3 more layers gave no value. The 10 chances that a precursor reacts at a collision were 4.2 decades off, too high in 8, which misses, and is no better than guessing one value for all (rev-vdW-DF2 was 4.0 decades off, too high in 8, and misses). About half of those references are our estimates from the dose that saturates a face, whereas the calculation is for its best site. The 12 chances that H₂ or CH₄ reacts at a collision with a metal were 1.6 decades off, too high in 12, which passes (rev-vdW-DF2 was 1.0 decades off, too high in 10, and passes). The 43 full layers' densities were 27% off, which misses. On metals the outcome was right for 42 of 43 molecules that react on heating, and 18 of 27 that leave whole, which misses. Another 5 of its slowest cases hadn't ended. No rate was checked for a precursor of Mo, Ru or Hf, on a native oxide, or for any precursor on a layer. The SiOCH slab may not be in its lowest form. ", "definitions": "Energies are electronic ones, in eV, with no zero-point term. A binding energy, a top and a reaction energy count from the surface and the molecule apart, and are negative where they lie lower. A reaction's top is its highest saddle, or what stands in for one, and its products may lie higher still. Its barrier is that top above the whole molecule's bound state, as it's given. No barrier was searched between that state and the gas or a path's start, so the desorption barrier is taken as the binding's size. A reaction's values are those of the site where its path was followed, and its product may lie lower at another. A table of the fastest reaction's rates takes each method's own fastest at each temperature. But on a layer each reaction's way in from the gas was followed too, and gives the top where it's the harder step. A layer's loss counts from the intact layer, with any co-reactant apart. It's that of one of the better-held molecules, so a weaker one may go sooner, and the last ones later. A method that has no value for it is given r²SCAN+rVV10's in the fates. Those and the uptakes are a freshly dosed layer's, before any co-reactant. A star marks what is bound to the surface, and ·H a molecule or ligand that has taken up a hydrogen.", "rates": {"about": "Rates are by transition-state theory, from each named method's energies on r²SCAN+rVV10's structures, with a value for each temperature. The spread is the range of the methods' logarithms. rev-vdW-DF2 and optB88-vdW are close kin, so their agreement shows little. Gases are ideal, with their translation, rigid rotation, symmetry number and spin. Calculated vibrations are r²SCAN+rVV10's harmonic ones, of the whole molecule and of the surface's light atoms that it engages. A small imaginary one counts as real, and any under 50 cm⁻¹ is raised to that. Estimated vibrations come from a rule of ours, which turns a gas's rigid motions into soft vibrations and is fitted to calculated ones, so their prefactors are only typical ones. On 919 calculated states, most of them outside that fit, it misses the free energy's thermal part by 12% on average (about 13-fold in a rate at 280 °C), and by far more with bulky ligands, so it's shifted to match a like calculated state where there is one. For a bulky precursor that is bonded or reacting on an insulator's layer, that shift instead comes from fits of ours to how tightly its structure is held, made on about 4,000 calculated states. With each face left out in turn, they miss those states' thermal part by 5% on average (about threefold in a rate at 250 °C). They're less sure in the most crowded states, and at a top that is no saddle. On a conductor's layer the same fits are used, and are less sure, since they were made on insulators. They're corrected there by half of their mean miss on the clean face, for that precursor or else for others. Every site is taken to cover 0.2 nm², to match the calculated one, to ignore its neighbours and to trap each molecule that strikes it while it's empty. Desorption follows from that by detailed balance. “At once” marks a constant over kT/h, about 10¹³ s⁻¹, where this theory fails and no spread is given. A reaction's rate is how fast an unreacted site is converted for good, if that were its only reaction. A product can fall back until its by-product leaves, or until a further step uses it up, which is assumed to take a second. Only the time that a site spends unreacted is counted, unless a reaction's note says otherwise, so a rate can exceed that step's. A layer's group that leaves as a molecule counts as lost only once it's in the gas. An H atom that splits off an arriving molecule on a metal is assumed not to return. The rate includes the wait for a molecule, so it can't exceed the collisions, and methods that all reach that limit may still differ on the barrier. Tunnelling, other conformers and a weakly bound molecule's free gliding are left out, so the spread isn't the whole error. These are single steps on an ideal face, and not rates of growth.", "celsius": [150, 250, 350], "pressures_Pa": {"inhibitor": 100, "co-reactant": 100}}, "surfaces": {"Cu(111)": {"is": "bare Cu(111)", "work_function_eV": {"r²SCAN+rVV10": 4.93}}, "SiOCH": {"is": "methylated amorphous SiO₂ (a model of SiOCH), with 2.8 Si–CH₃ and 1.4 OH per nm²", "note": "This is one patch of 1.5 nm² of one glass, whose sites differ from each other and from other patches'. It has strained small rings, and hollows about 5 Å deep. Its methyls are all on top, where a real low-k film also has them inside, and often pores.", "slab's_band_edges_from_the_vacuum_eV": {"r²SCAN+rVV10": {"highest_filled": -7.73, "lowest_empty": -1.43}, "HSE06-D3(BJ)": {"highest_filled": -8.57, "lowest_empty": -1.24}}}}, "precursor_on_the_clean_surfaces": {"Cu(111)": {"cell": "0.88 nm², 64 atoms before the gas, 4×4 k-points and 540 eV", "doubts": ["Some of these results are doubtful; see the notes after them."], "whole_molecule": {"held_by": "3 bonds between its C and the face's Cu and 3 bonds between its Ru and the face's Cu", "shortest_distances_Å": {"its C to the face's Cu": 1.97, "its Ru to the face's Cu": 2.8}, "its_most_stretched_bond": "Ru–C, by 7%", "bader_charge_of_the_bound_molecule_e": -0.49, "binding_energy_eV": {"r²SCAN+rVV10": -0.74, "rev-vdW-DF2": -0.19, "optB88-vdW": -0.2, "spread": "0.55 eV (74%)"}, "vibrations": "calculated", "desorption": {"log10_prefactor_per_second_at_250_C": 18.4, "log10_rate_constant_per_second": {"r²SCAN+rVV10": [10.4, 11.9, 12.9], "rev-vdW-DF2": ["at once", "at once", "at once"], "optB88-vdW": ["at once", "at once", "at once"]}}}, "fastest_reaction_by_r²SCAN+rVV10_at_250_C": {"equation": "Ru(tmm)(CO)₃ → Ru(tmm)(CO)₂* + CO*", "doubts": ["Its top is the highest structure on the lowest way through all that DFT's search calculated, and may be no true saddle.", "Some of these results are doubtful; see the notes after them."], "sort": "scission of its Ru–CO bond", "lengths_at_its_top_Å": {"Ru–C, parting": 2.1}, "bader_charge_of_the_gas's_atoms_at_its_end_e": -0.65, "reaction_energy_eV": {"r²SCAN+rVV10": -1.67, "rev-vdW-DF2": -1.08, "optB88-vdW": -1.12, "spread": "0.59 eV (35%)"}, "vibrations": "calculated", "log10_prefactor_per_second_at_250_C": 13.4, "notes_on_the_results": {"doubts": ["An approximate top stands in for its transition state, so its rate is rough. By r²SCAN+rVV10 at 250 °C its product mostly falls back, so its rate rests on the assumed further step, and would be higher if that is quicker, as when its parts move apart on the metal or one of them desorbs."]}}, "other_reactions": [{"equation": "Ru(tmm)(CO)₃ → Ru(CO)₃* + tmm*", "doubts": ["Some of these results are doubtful; see the notes after them."], "r²SCAN+rVV10": {"reaction_energy_eV": -1.66}, "notes_on_the_results": {"doubts": ["At 250 °C its product mostly falls back.", "One of its bonds parts where no saddle was located, so its saddle is that of another stage.", "Its saddle is very loose, or another motion's.", "On its path the molecule comes near its periodic image, so the values include that contact."]}}, {"equation": "Ru(tmm)(CO)₃ → C₇H₅O₃Ru* + H*, by C–H scission", "r²SCAN+rVV10": {"reaction_energy_eV": -0.54}}], "notes_on_the_results": {"doubts": ["The lowest pose, at -1.38 eV in r²SCAN+rVV10, has one of the molecule's own bonds open. It isn't taken as the bound molecule, as a reaction's path opens such a bond on its way. That can be easy, and a molecule that settles in that pose is held more firmly, and may face higher barriers, than is given."]}}, "SiOCH": {"cell": "1.45 nm², 109 atoms before the gas, 1×1 k-points and 540 eV", "whole_molecule": {"held_by": "1 hydrogen bond between its O and the face's H", "shortest_distances_Å": {"its O to the face's H": 2.1}, "bader_charge_of_the_bound_molecule_e": 0.0, "binding_energy_eV": {"r²SCAN+rVV10": -0.62, "rev-vdW-DF2": -0.55, "optB88-vdW": -0.78, "HSE06-D3(BJ)": -0.7, "ωB97M-V": -0.64, "spread": "0.23 eV (37%)"}, "vibrations": "calculated", "desorption": {"log10_prefactor_per_second_at_250_C": 17.4, "log10_rate_constant_per_second": {"r²SCAN+rVV10": [11.4, 12.6, "at once"], "rev-vdW-DF2": [12.3, "at once", "at once"], "optB88-vdW": [9.5, 11.0, 12.0], "HSE06-D3(BJ)": [10.5, 11.8, 12.7], "ωB97M-V": [11.2, 12.4, "at once"], "spread": [2.8, null, null]}}}, "fastest_reaction_by_r²SCAN+rVV10_at_250_C": {"equation": "O–H* + Ru(tmm)(CO)₃ → O–Ru(CO)₃(tmm·H)*", "doubts": ["Some of these results are doubtful; see the notes after them."], "sort": "addition of the face's O–H to its tmm ligand and its Ru", "lengths_at_its_top_Å": {"O–H, parting": 0.99, "H–C, forming": 1.87, "Ru–O, forming": 2.7}, "bader_charge_of_the_gas's_atoms_at_its_end_e": 0.73, "reaction_energy_eV": {"r²SCAN+rVV10": -0.94, "rev-vdW-DF2": -0.77, "optB88-vdW": -1.09, "HSE06-D3(BJ)": -0.95, "ωB97M-V": -1.05, "spread": "0.32 eV (34%)"}, "vibrations": "calculated", "log10_prefactor_per_second_at_250_C": 13.0, "notes_on_the_results": {"doubts": ["By r²SCAN+rVV10 at 250 °C its product mostly falls back, so its rate rests on the assumed further step, and would be higher if that is quicker.", "Its saddle is very loose, or another motion's.", "Its reaction energy is that of a lower form of the product, to which no way was calculated."]}}, "other_reactions": [{"equation": "Ru(tmm)(CO)₃ → Ru(tmm)(CO)₂* + CO", "r²SCAN+rVV10": {"reaction_energy_with_the_by_product_in_the_gas_eV": 1.17}}]}}, "inhibitor_on_the_clean_surfaces": {"Cu(111)": {"cell": "0.88 nm², 64 atoms before the gas, 4×4 k-points and 510 eV", "whole_molecule": {"held_by": "1 bond between its C and the face's Cu", "shortest_distances_Å": {"its C to the face's Cu": 1.98}, "bader_charge_of_the_bound_molecule_e": 0.11, "binding_energy_eV": {"r²SCAN+rVV10": -1.77, "rev-vdW-DF2": -1.48, "optB88-vdW": -1.54, "spread": "0.29 eV (16%)"}, "vibrations": "calculated", "desorption": {"log10_prefactor_per_second_at_250_C": 17.2, "log10_rate_constant_per_second": {"r²SCAN+rVV10": [-2.7, 1.2, 3.7], "rev-vdW-DF2": [0.8, 3.9, 6.1], "optB88-vdW": [0.0, 3.3, 5.5], "spread": [3.5, 2.7, 2.4]}}}, "fastest_reaction_by_r²SCAN+rVV10_at_250_C": {"equation": "IMe → C₅H₇N₂* + H*, by C–H scission", "doubts": ["Some of these results are doubtful; see the notes after them."], "sort": "scission of one of its C–H bonds", "lengths_at_its_top_Å": {"C–H, parting": 1.64}, "bader_charge_of_the_gas's_atoms_at_its_end_e": -0.54, "vibrations": "calculated", "log10_prefactor_per_second_at_250_C": 12.3, "notes_on_the_results": {"doubts": ["By r²SCAN+rVV10 at 250 °C its H could return within a second, so its rate holds only if that H is carried off."]}}}, "SiOCH": {"cell": "1.45 nm², 109 atoms before the gas, 1×1 k-points and 540 eV", "whole_molecule": {"held_by": "1 hydrogen bond between its C and the face's H", "shortest_distances_Å": {"its C to the face's H": 1.59}, "bader_charge_of_the_bound_molecule_e": 0.16, "binding_energy_eV": {"r²SCAN+rVV10": -1.26, "rev-vdW-DF2": -1.23, "optB88-vdW": -1.44, "HSE06-D3(BJ)": -1.31, "ωB97M-V": -1.19, "spread": "0.25 eV (20%)"}, "vibrations": "calculated", "desorption": {"log10_prefactor_per_second_at_250_C": 17.2, "log10_rate_constant_per_second": {"r²SCAN+rVV10": [3.9, 6.4, 8.1], "rev-vdW-DF2": [4.1, 6.6, 8.3], "optB88-vdW": [1.7, 4.7, 6.7], "HSE06-D3(BJ)": [3.2, 5.9, 7.7], "ωB97M-V": [4.6, 7.1, 8.7], "spread": [2.9, 2.4, 2.0]}}}, "fastest_reaction_by_r²SCAN+rVV10_at_250_C": {"equation": "O–H* + IMe → O* and (IMe·H)*", "doubts": ["Some of these results are doubtful; see the notes after them."], "sort": "protonation of its carbene by the face's O–H", "lengths_at_its_top_Å": {"O–H, parting": 1.14, "H–C, forming": 1.45}, "bader_charge_of_the_gas's_atoms_at_its_end_e": 0.53, "vibrations": "calculated", "notes_on_the_results": {"doubts": ["By r²SCAN+rVV10 at 250 °C its product mostly falls back, so its rate rests on the assumed further step, and would be higher if that is quicker."]}}}}, "inhibitor_layers": {"Cu(111)": {"form": "a layer of C₅H₇N₂ from IMe, held by C–Cu bonds (IMe → C₅H₇N₂* + ½ H₂)", "molecules_in_the_cell": 5, "molecules_per_nm2": 3.4, "height_Å": 5.3, "bonds_to_the_face": {"C–Cu": {"for_each_molecule": 2.0, "mean_Å": 1.99}}, "share_of_the_face_hidden_from_above": 0.92, "widest_opening_from_above_Å": 1.2, "widest_opening_with_one_missing_Å": 2.2, "energy_of_adding_the_first_eV": {"r²SCAN+rVV10": -1.26, "rev-vdW-DF2": -0.97, "optB88-vdW": -1.02, "spread": "0.29 eV (23%)"}, "loss_by_H₂": {"equation": "C₅H₇N₂* + H₂ → IMe + H*", "doubts": ["Some of these results are doubtful; see the notes after them."], "reaction_energy_with_the_by_product_in_the_gas_eV": {"rev-vdW-DF2": 0.37, "optB88-vdW": 0.55}, "the_same_with_the_product_settled_to_a_lower_form_which_the_rates_do_not_use_eV": {"r²SCAN+rVV10": 0.39, "rev-vdW-DF2": 0.25, "optB88-vdW": 0.42, "spread": "0.17 eV (44%)"}, "vibrations": "calculated", "log10_rate_per_molecule_per_second": {"r²SCAN+rVV10": [-3.9, -2.4, -1.3], "rev-vdW-DF2": [-6.1, -4.1, -2.8], "optB88-vdW": [-7.4, -5.2, -3.7], "spread": [3.5, 2.8, 2.4]}, "notes_on_the_results": {"doubts": ["A stretch of its way has no located saddle, and a higher one may lie there.", "The layer is crowded, in that its weakest molecule gains 0.6 eV less than a lone one in r²SCAN+rVV10. Any one molecule's loss can relieve that, so a fast loss may only thin the layer."]}}}, "SiOCH": {"form": "a layer of C₅H₉N₂ from IMe, in place of some of the face's H (IMe + H* → C₅H₉N₂*)", "doubts": ["Some of these results are doubtful; see the notes after them."], "molecules_in_the_cell": 1, "molecules_per_nm2": 0.7, "height_Å": 1.5, "share_of_the_face_hidden_from_above": 0.21, "widest_opening_from_above_Å": 9.3, "face's_protons_left_in_the_cell": {"O–H": 1}, "energy_of_adding_the_first_eV": {"r²SCAN+rVV10": -1.6, "rev-vdW-DF2": -1.65, "optB88-vdW": -1.96, "HSE06-D3(BJ)": -1.59, "ωB97M-V": -1.65, "spread": "0.37 eV (23%)"}, "notes_on_the_results": {"doubts": ["By r²SCAN+rVV10 this form wouldn't be taken up in 100 s at 100 Pa and then stay for a second, between 100 and 300 °C, so the layer may not form.", "The layer that we call full hides 21% of the face, not counting the face's own groups, and has an opening 9.3 Å wide. One more molecule can be added, and only our criterion on its energy stops the layer there."]}}}, "precursor_on_a_full_layer": {"Cu(111)": {"cell": "1.48 nm², with 178 atoms in the slab and its layer, 2×2 k-points and a cutoff of 540 eV", "not_searched": ["The clean face's reaction Ru(tmm)(CO)₃ → C₇H₅O₃Ru* + H*, by C–H scission wasn't searched here.", "The products of scission of its Ru–tmm bond didn't keep their bonds as DFT relaxed them."], "whole_molecule": {"held_by": "no bond or hydrogen bond, going by distances", "shortest_distances_Å": {"its O to an inhibitor's H": 2.38}, "height_of_its_Ru_above_the_undisturbed_layer's_highest_heavy_atom_Å": 2.4, "bader_charge_of_the_bound_molecule_e": -0.08, "binding_energy_eV": {"r²SCAN+rVV10": -0.48, "rev-vdW-DF2": -0.37, "optB88-vdW": -0.61, "spread": "0.24 eV (50%)"}, "vibrations": "estimated", "desorption": {"log10_rate_constant_per_second": {"r²SCAN+rVV10": ["at once", "at once", "at once"], "rev-vdW-DF2": ["at once", "at once", "at once"], "optB88-vdW": [11.6, 12.8, "at once"]}}}, "fastest_reaction_by_r²SCAN+rVV10_at_250_C": {"equation": "Ru(tmm)(CO)₃ → Ru(tmm)(CO)₂* + CO*", "doubts": ["Some of these results are doubtful; see the notes after them."], "sort": "scission of its Ru–CO bond", "lengths_at_its_top_Å": {"Ru–C, parting": 2.96}, "reaction_energy_eV": {"r²SCAN+rVV10": -0.3, "rev-vdW-DF2": -0.02, "optB88-vdW": -0.22, "spread": "0.28 eV (93%)"}, "vibrations": "estimated", "log10_prefactor_per_second_at_250_C": 13.5, "notes_on_the_results": {"doubts": ["Its saddle wasn't followed down to the reactants and the products."]}}}, "SiOCH": {"note": "These take the layer as given, though r²SCAN+rVV10 doesn't show it to stay at 150 or 250 or 350 °C.", "cell": "1.45 nm², with 124 atoms in the slab and its layer, 1×1 k-points and a cutoff of 540 eV", "not_searched": ["The products of an attack at a lone pair of the inhibitor's N didn't keep their bonds as DFT relaxed them."], "whole_molecule": {"held_by": "no bond or hydrogen bond, going by distances", "shortest_distances_Å": {"its Ru to the face's H": 2.79}, "height_of_its_Ru_above_the_undisturbed_layer's_highest_heavy_atom_Å": 2.3, "bader_charge_of_the_bound_molecule_e": 0.03, "binding_energy_eV": {"r²SCAN+rVV10": -0.55, "rev-vdW-DF2": -0.47, "optB88-vdW": -0.69, "HSE06-D3(BJ)": -0.58, "ωB97M-V": -0.59, "spread": "0.22 eV (40%)"}, "vibrations": "estimated", "desorption": {"log10_rate_constant_per_second": {"r²SCAN+rVV10": [12.3, "at once", "at once"], "rev-vdW-DF2": ["at once", "at once", "at once"], "optB88-vdW": [10.6, 12.0, 12.9], "HSE06-D3(BJ)": [11.9, 13.0, "at once"], "ωB97M-V": [11.9, 13.0, "at once"]}}}, "other_reactions": [{"equation": "Ru(tmm)(CO)₃ → Ru(tmm)(CO)₂* + CO", "doubts": ["Some of these results are doubtful; see the notes after them."], "r²SCAN+rVV10": {"reaction_energy_with_the_by_product_in_the_gas_eV": 0.97}, "notes_on_the_results": {"doubts": ["Its saddle wasn't followed down to the reactants and the products."]}}]}}, "precursor_on_a_layer_with_one_molecule_missing": {"Cu(111)": {"cell": "1.48 nm², with 164 atoms in the slab and its layer, 2×2 k-points and a cutoff of 540 eV", "not_searched": ["The clean face's reaction Ru(tmm)(CO)₃ → C₇H₅O₃Ru* + H*, by C–H scission wasn't searched here.", "The products of scission of its Ru–tmm bond didn't keep their bonds as DFT relaxed them."], "whole_molecule": {"held_by": "no bond or hydrogen bond, going by distances", "shortest_distances_Å": {"its O to an inhibitor's H": 2.48}, "height_of_its_Ru_above_the_undisturbed_layer's_highest_heavy_atom_Å": 1.5, "bader_charge_of_the_bound_molecule_e": -0.04, "binding_energy_eV": {"r²SCAN+rVV10": -0.58, "rev-vdW-DF2": -0.42, "optB88-vdW": -0.68, "spread": "0.26 eV (45%)"}, "vibrations": "estimated", "desorption": {"log10_prefactor_per_second_at_250_C": 17.6, "log10_rate_constant_per_second": {"r²SCAN+rVV10": [11.9, 13.0, "at once"], "rev-vdW-DF2": ["at once", "at once", "at once"], "optB88-vdW": [10.8, 12.1, 13.0]}}}, "fastest_reaction_by_r²SCAN+rVV10_at_250_C": {"equation": "Ru(tmm)(CO)₃ → Ru(tmm)(CO)₂* + CO*", "doubts": ["Some of these results are doubtful; see the notes after them."], "sort": "scission of its Ru–CO bond", "lengths_at_its_top_Å": {"Ru–C, parting": 2.48}, "reaction_energy_eV": {"r²SCAN+rVV10": -0.44, "rev-vdW-DF2": 0.3, "optB88-vdW": 0.16, "spread": "0.74 eV (168%)"}, "vibrations": "estimated", "log10_prefactor_per_second_at_250_C": 10.6, "notes_on_the_results": {"doubts": ["By r²SCAN+rVV10 at 250 °C its product mostly falls back, so its rate rests on the assumed further step, and would be higher if that is quicker, as when its parts move apart on the metal or one of them desorbs.", "The search moved inhibitors by up to 3.4 Å across the face, and the energies include that. No barrier to those moves was calculated, so the layer may block more than this shows."]}}}, "SiOCH": "The cell holds one molecule, so this is the clean surface."}, "comparison": {"about": "These are calculated steps on ideal slabs, and no forecast of whether or where a film grows, even where the methods agree. A rule that we built on such steps called 22 of 50 published cases of selective deposition rightly (44%), where always saying “no selectivity” gets 25. What follows comes from the same states as the rates above. The precursor's uptake is how often an empty site gains it for at least a second. Where the bound molecule stays that long, every collision is assumed to count, less any that a calculated saddle before that state turns back. Otherwise it's the collisions times the chance of its likeliest reaction that leaves its central atom there. It has a range where a product can fall back or carry that atom off, or where the whole molecule, if it ignored its neighbours, would fill most sites but leaves within a second, as the further step that uses that state up takes a second or no time. Where r²SCAN+rVV10 has a by-product leave within that second, its calculated exit is the further step, and gives no range. By our own criterion the inhibitor stays where a lone molecule takes the layer's form within 100 s at 100 Pa, and then can't return to the gas within a second. A form that loses an H to a metal, or an acidic one to a bare metallic nitride's N or a metal's adsorbed O (whose hop to the metal is assumed), stays instead unless it's over 0.2 eV uphill in free energy, with that H adsorbed or gone as H₂ at 0.1 Pa, and always where we lack the H's energy. The layer is then taken to be complete, unless heat removes one of its molecules, or takes one over the top of a scission on a metal (other than a β hydrogen's), within a second, which may only thin it, and the precursor then has no rate. Nor has it where a form that wouldn't last crosses such a top, or loses one of two fragments other than H, sooner than it returns to the gas. Otherwise, where no form stays the surface is taken to be clean, though a few molecules may still break there, and where only another form does, whose layer wasn't calculated, the precursor has no rate. A layer is full by our own cut-off on what a further molecule gains, and a missing molecule's site is as it was before the inhibitor came. Further bonds, cross-links and reactions of a molecule's leftover ligands are left out, and only a few sorts of loss were searched. A form that has given off a by-product is assumed not to return, though on a hydroxylated oxide it might, by taking a neighbouring OH's proton.", "the_inhibitor's_fate": {"Cu(111)": {"note": "These leave out its decomposition, which has no calculated rate.", "r²SCAN+rVV10": ["stays unless it decomposes", "stays unless it decomposes", "stays unless it decomposes"], "rev-vdW-DF2": ["stays but may not fill its layer", "stays but may not fill its layer", "stays but may not fill its layer"], "optB88-vdW": ["stays unless it decomposes", "stays but may not fill its layer", "stays but may not fill its layer"]}, "SiOCH": {"note": "These leave out its decomposition, which has no calculated rate.", "r²SCAN+rVV10": ["doesn't stay", "doesn't stay", "doesn't stay"], "rev-vdW-DF2": ["has no known fate (its layer's energies and a lone molecule's disagree)", "doesn't stay", "doesn't stay"], "optB88-vdW": ["stays", "doesn't stay", "doesn't stay"], "HSE06-D3(BJ)": ["doesn't stay", "doesn't stay", "doesn't stay"], "ωB97M-V": ["has no known fate (its layer's energies and a lone molecule's disagree)", "doesn't stay", "doesn't stay"]}}, "log10_of_the_precursor's_uptake_on_Cu(111)_over_that_on_SiOCH": {"without the inhibitor": {"r²SCAN+rVV10": [10.9, "8.8 to 10.2", "5.8 to 11.0"], "rev-vdW-DF2": [6.0, "2.7 to 7.3", "0.8 to 8.3"], "optB88-vdW": ["3.1 to 5.0", "0.7 to 5.3", "-1.4 to 6.6"], "spread": [7.8, 8.1, 7.2]}}, "at_250_C": {"the inhibitor": "By r²SCAN+rVV10, on Cu(111) the inhibitor stays unless it decomposes, and on SiOCH it doesn't stay. On Cu(111) the layer's form lasts only if the H that it loses is carried off. On Cu(111) H₂ removes a better-held molecule of the layer in very roughly 10^2 s (C₅H₇N₂* + H₂ → IMe + H*, +0.5 eV), which may only thin it, as it's crowded. What that leaves can differ from the calculated gap. On Cu(111) no rate is given for the layer's loss by heat.", "without the inhibitor": "By r²SCAN+rVV10, on Cu(111) the precursor is taken up by reacting (Ru(tmm)(CO)₃ → Ru(tmm)(CO)₂* + CO*), at very roughly 10^3 s⁻¹, or at about 10^4 s⁻¹ if the product of another path (Ru(tmm)(CO)₃ → Ru(CO)₃* + tmm*), which can fall back, is used up at once. On Cu(111) the top is approximate, so the rate is rough. On SiOCH the precursor is taken up by reacting (O–H* + Ru(tmm)(CO)₃ → O–Ru(CO)₃(tmm·H)*), at about 10^-6 s⁻¹. On SiOCH that reaction may have an easier way than the one that is given, so the rate may be too low. Its calculated uptake is at least tenfold faster on Cu(111) by r²SCAN+rVV10 and rev-vdW-DF2, but left undecided between the two by optB88-vdW."}}, "run_times": {"about": "Measured hours of all the calculations that this pair draws on, most of which other records share. A card is a GPU.", "programs": ["dft", "dft", "PET-MAD-S 1.6.0", "dft-python", "simple-dftd3 1.7"], "r²SCAN+rVV10": {"core_hours": 1489.56, "card_hours": 0.31}, "rev-vdW-DF2": {"core_hours": 241.14}, "optB88-vdW": {"core_hours": 200.0}, "HSE06-D3(BJ)": {"core_hours": 30.74, "card_hours": 0.07}, "ωB97M-V": {"core_hours": 61.23, "card_hours": 0.15}, "searches, and other runs": {"core_hours": 789.54, "card_hours": 0.23}}}